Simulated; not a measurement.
{"formula": "GaTi3N2", "space_group": "P6_3/mmc", "property": "dilute substitutional solute", "of": {"solute": "O", "on_the_site_of": "N"}, "method": {"name": "r²SCAN supercell, relaxed in a fixed cell and corrected for its strain", "program": "dft", "known_error": "In pure non-magnetic metals, plain r²SCAN missed 22 measured heats of solution by 0.13 eV on average and up to 0.5, 32 changes of volume by 0.6 Å³ and up to 3.8, with transition metals' the worst, and 18 bindings with a vacancy by 0.07 eV and up to 0.2, and all three heats at saturation were 0.3 to 0.7 eV too high; no compound was checked."}, "notes": ["One atom of O took the place of one of N in a supercell of 108 atoms that repeats every 9.0 Å, and the atoms were relaxed in the fixed cell."], "structure": {"cell": {"a": 2.998, "c": 18.118}, "sites": [["Ga", "2b", 0, 0, 0.25], ["Ti", "2a", 0, 0, 0], ["Ti", "4f", "1/3", "2/3", 0.1308], ["N", "4f", "1/3", "2/3", 0.5687]], "relaxed_in": "r²SCAN", "starting_structure": "a calculated one from the Open Quantum Materials Database"}, "values": {"replaces": "N", "heat_of_solution_from_its_element_eV": -4.71, "chemical_potential_of_the_replaced_atom_for_that_heat_from_its_element_eV": -3.37, "heat_of_solution_at_saturation_eV": 0.31, "change_of_volume_Å3_per_solute_atom": -0.6}, "ground_state": {"method": "r²SCAN", "program": "dft", "energy_above_hull_meV_per_atom": 21, "magnetic_order": "none"}, "notes_on_the_results": {"notes": ["Its heat of solution on N is −4.71 eV, counted from O₂ molecules, so dissolving it gives off heat. By these energies the host lies above a mixture of other phases, and so can't grow in equilibrium. The conditions that those would set stand in for its growth, and of them the one that favours the solute most is taken, with a chemical potential, counted from the element at 0 K, of −3.37 eV for N, in equilibrium with solid Ti₂GaN from the Materials Project, solid GaTi₄N₃ (structure by analogy) and solid Ti₆N₅ from Alexandria. At saturation the heat on N is 0.31 eV, with chemical potentials, counted from the elements at 0 K, of −4.60 eV for O and −2.96 eV for N, in equilibrium with solid Ti₂GaN from the Materials Project, solid GaTi₄N₃ (structure by analogy) and solid TiO from the Materials Project. That heat depends on how stable solid GaTi₄N₃ really is, for which only a predicted structure was used. The higher the heat at saturation, the less dissolves there. The other elements' sites weren't calculated, and may be cheaper. The host lies 21 meV per atom above its competing phases of other formulas, and is taken as level with them for the chemical potentials, which is a convention: setting them by the host and some of those phases could move a heat by many times that much.", "Relaxing moves the nearest atoms: 6 Ti by 0.06 Å outwards on average. The O ends 0.05 Å off the site, and as nearest neighbours has 6 Ti at 2.13 to 2.18 Å. By the cell's stress and the host's bulk modulus, each atom of O would shrink the crystal by 0.6 Å³, or 5% of a mean atom's volume. This state has no moments, and no run started with one on the solute.", "No site between the atoms was calculated. The cell was relaxed again after the O had been pushed 0.3 Å off its place, so that no symmetry could hold it. That gained no more than 0.02 eV. A lower form may still have been missed. Zero-point motion and the entropy of vibrations are left out."]}, "run_times": {"this_property": ["Choice of a supercell: 2 s on 16 vCPUs (AMD EPYC).", "r²SCAN single point, 3 runs (12 atoms, 1,764 k-points): 14 to 35 s each on 4 vCPUs, summing to 65 s.", "r²SCAN single point, 2 runs (108 atoms): 3.6 min (18 k-points, spin-polarised) and 7.0 min (196 k-points) on 16 vCPUs (Intel Xeon).", "r²SCAN relaxation in a fixed cell, 3 runs (108 atoms, 18 k-points): from 90 s (4 steps) to 5.5 min (5 steps) on 16 vCPUs (Intel Xeon), summing to 10 min.", "Together these used 5.6 vCPU-hours.", "Its runs, timed or not, include those on the perfect crystal, but not any shared ones behind its elements' energies and its competing phases."]}}